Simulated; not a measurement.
{"formula": "TbMgCo4", "space_group": "F-43m", "property": "optical response and colour of a metal", "method": {"name": "r²SCAN", "program": "our DFT code", "known_error": "In our tests on 21 metals, its reflectance near 633 nm missed the measured one by 4 percentage points in the median, but by 19 to 28 in copper, TiN and AuAl₂, and in an earlier test by 38 in VN."}, "notes": ["The spectrum is that of independent particles, without local fields or spin–orbit coupling. The free electrons' damping isn't calculated, but taken as 0.1 eV. The transitions between bands are smeared by 0.1 eV, and their lifetimes, which would smooth peaks and dips, are left out.", "A reflectance is a flat surface's at normal incidence, and the colour is that of its mirror reflection in daylight. They and ε are means over polarisations. The film is free-standing and has that mean ε, and the sunlight is AM1.5G. The sphere is far smaller than the wavelength, and a value for a range is a mean over photon energy.", "These are the figures of the magnetic order that is given, and can change much with that order. The plasma energy and colour can be far off if the moments are false. The 4f electrons of Tb are held in the core, so every transition from or to them is missing.", "The lowest plasmon is taken as the first energy at which ε₁ rises through zero with an ε₂ under 2, or under 5 if that zero is sharp. The strongest peak of energy loss can lie far higher. Over 8 eV ε₁ often grazes zero, so the plasmon can be many eV wide, and another zero could have counted. Its energy hasn't been tested against measurement.", "The remaining notes are on the crystal's structure and ground state.", "Tb is calculated as trivalent, with its 4f electrons held in the core, so their moment and levels are left out. Its PAW file is pslibrary's, regenerated with an added f projector that was set by agreement with VASP.", "r²SCAN puts the magnetic metals Cr, Fe and Co too low in energy beside many of their compounds, so one that has been made can seem unstable, most of all where that element is among its competing phases.", "r²SCAN can give a metal moments that are too large, or that the real one lacks, and can choose the wrong order."], "structure": {"cell": {"a": 7.016}, "sites": [["Tb", "4a", 0, 0, 0], ["Mg", "4c", 0.25, 0.25, 0.25], ["Co", "16e", 0.6252, 0.6252, 0.6252]], "relaxed_in": "r²SCAN", "starting_structure": "a calculated one from the Materials Project"}, "values": {"unscreened_plasma_energy_of_free_electrons_eV": 4.01, "lowest_plasmon_eV": 14.5, "interband_onset_eV": null, "reflectance_percent": {"450 nm": 55, "550 nm": 62, "633 nm": 66, "650 nm": 67}, "permittivity_at_633_nm": {"ε1": -11, "ε2": 20}, "interband_ε2": {"0.5 eV": 56, "0.75 eV": 55, "1 eV": 53, "1.25 eV": 41, "1.5 eV": 33, "2 eV": 19, "3 eV": 10, "5 eV": 8.3}, "plasmonic_quality_−ε1/ε2_at_633_nm": 0.55, "colour_CIELAB": {"L*": 83, "a*": 1, "b*": 6, "C*": 7}, "sunlight_absorbed_by_an_opaque_piece_percent": 36, "daylight_through_a_10_nm_film_percent": 25, "absorption_of_a_small_sphere_in_water_um2_per_um3": {"400 to 700 nm": 19, "700 to 1350 nm": 3.8}, "mean_interband_ε2_from_800_to_2500_nm": 49}, "ground_state": {"method": "r²SCAN", "program": "our DFT code", "energy_above_hull_meV_per_atom": 24, "magnetic_order_without_4f_moments": "ferromagnetic"}, "notes_on_the_results": {"notes": ["The mean ε₁ first rises through zero at 0.88 eV, but with an ε₂ of 50 that is too damped to count as a plasmon. The lowest zero that is sharp, or has little loss, is the plasmon at 14.50 eV.", "Up to 8 eV, the mean ε₂ of the transitions between bands has a local peak of 67 at 0.6 eV. It is already over 1 at 0.3 eV, the lowest energy that is looked at, so no onset is given. A clear window, in which it stays under 1 just above the plasmon, is looked for only where the plasmon lies under 5 eV.", "The absorption of a small sphere of it in water has no strong, clear peak between 0.5 and 5 eV, but rises to 63 μm² per μm³ by 5 eV. The sphere's plasmon needs ε₁ near −3.5 and a small ε₂."]}, "run_times": {"this_property": ["Our DFT code, r²SCAN single point with independent-particle optics (6 atoms, 1,024 k-points, 53 empty bands, spin-polarised): 4.3 min on 4 vCPUs (AMD EPYC)."]}}